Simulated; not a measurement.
{"formula": "Ni2FeGe", "space_group": "F-43m", "property": "magnetic ground state among collinear orders", "method": {"name": "r²SCAN", "program": "dft", "known_error": "On metals of V to Ni other than oxides and halides in our tests, it told rightly whether a magnet has a net moment or is an antiferromagnet in 82 of 96, made strong magnets' net moments 14% too large on average, and gave moments to 13 of 22 that have no magnetic order. Its competing phases and elements may have used any of our builds. Put on one zero, their energies agreed within 0.13 meV per atom in nine of ten, but about one magnetic run in fifty ended in another state."}, "notes": ["The moments are spins alone, and a site's is that within a sphere whose radius is about 0.4 of its atom's shortest bond.", "A label such as Ni1 counts that element's sites, in the structure's order.", "Moments that are too large can reverse the polarisation's sign, as they do in iron.", "r²SCAN puts the magnetic metals Cr, Fe and Co too low in energy beside many of their compounds, so one that has been made can seem unstable, most of all where that element is among its competing phases.", "In our tests r²SCAN made most magnetic metals' net moments too large, a few by over half. A weak moment can be several times too large, and even a large one may not be real."], "caution": "Some of these results are doubtful; see the notes after them.", "values": {"magnetic_order": "ferromagnetic", "kind_of_order_is_decided_in_this_method": true, "net_moment_μB_per_formula_unit": 3.18, "magnetisation_T": 0.81, "site_moments_μB": {"Ni1": 0.2, "Ni2": 0.61, "Fe": 2.54, "Ge": -0.04}, "spin_polarisation_at_fermi_level_percent": -6, "list_of_orders": [{"order": "parallel spins", "energy_meV_per_magnetic_atom": 0}, {"order": "spins opposed in 1/4 of the Fe–Fe pairs at 4.02 Å and half at 5.68 Å", "energy_meV_per_magnetic_atom": 16.1}, {"order": "spins opposed in half of the Fe–Fe pairs at 4.02 Å and all at 5.68 Å", "energy_meV_per_magnetic_atom": 45}, {"order": "spins opposed in 2/3 of the Fe–Fe pairs at 4.02 Å and none at 5.68 Å", "energy_meV_per_magnetic_atom": 73}]}, "structure": {"cell": {"a": 5.684}, "sites": [["Ni", "4a", 0, 0, 0], ["Ni", "4c", 0.25, 0.25, 0.25], ["Fe", "4b", 0.5, 0.5, 0.5], ["Ge", "4d", 0.75, 0.75, 0.75]], "relaxed_in": "r²SCAN", "starting_structure": "a calculated one from the Open Quantum Materials Database"}, "ground_state": {"method": "r²SCAN", "program": "dft", "energy_above_hull_meV_per_atom": 111}, "notes_on_the_results": {"notes": ["By their coarse meshes of k-points, the list's energies can be several meV off.", "The polarisation is averaged over about 0.1 eV, and is negative since it favours the minority spin.", "Another structure of this formula, one built by analogy with a form of Co₂FeGe, in space group Fm-3m, lies 50 meV per atom below the crystal.", "This is the lowest state found from seven collinear starts. The list's distances and energies, per magnetic atom, are from rougher runs with fewer k-points, on the structure relaxed from parallel spins. With the two compared states relaxed and with the full k-points, the best other state lies 12.4 meV per magnetic atom higher. The best other state turns over less often than the simplest orders do, as with two layers up and two down, or unevenly, as with one spin in four. Against parallel spins, the lowest of the simplest lies at +38 meV per magnetic atom with the full k-points. The list leaves out further states, from +74 up. The atoms that count as magnetic here are half of the Ni and all of the Fe."]}}